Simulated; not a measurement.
{"formula": "Cs2LiLaI6", "space_group": "P-3m1", "property": "effective masses", "method": {"name": "r²SCAN+rVV10 without spin–orbit coupling or phonons, as the bare bands' conductivity masses, averaged over each edge's carriers at 300 K", "program": "The DFT code and BoltzTraP2 26.3.1", "known_error": "In our tests against HSE06 with spin–orbit coupling, r²SCAN's mean masses were 8% off for the electrons of 12 semiconductors and 13% off for the holes of nine, which were mostly too light."}, "notes": ["A carrier's mass is the harmonic mean over directions.", "The distance to the next band is the least at one k-point, among the states within 0.1 eV of the edge.", "A density-of-states mass gives the effective density of states at 300 K, and can lie under the conductivity mass where a band isn't parabolic.", "Spin–orbit coupling on its heavy atoms can change the masses markedly.", "Coordinates of k are in the reciprocal axes of the conventional cell.", "The remaining notes are on the crystal's structure and ground state.", "The gap of a halide in r²SCAN+rVV10 is typically 25 to 35% too narrow, by our tests.", "With spin–orbit coupling a gap in r²SCAN+rVV10 is usually too narrow, so it needn't be nearer the real one than the gap without."], "caution": "Some of these results are doubtful; see the notes after them.", "values": {"electron_mass_mₑ": 1.8, "electron_masses_by_direction_mₑ": {"in the ab plane": 1.6, "along c": 2.3}, "electron_density_of_states_mass_mₑ": 1.5, "effective_density_of_conduction_states_at_300_K_per_cm3": 4.4e+19, "conduction_bottom_at": "Γ", "distance_to_the_next_conduction_band_eV": 0.04, "hole_mass_mₑ": 1.2, "hole_masses_by_direction_mₑ": {"in the ab plane": 1.0, "along c": 1.9}, "hole_density_of_states_mass_mₑ": 1.2, "effective_density_of_valence_states_at_300_K_per_cm3": 3.1e+19, "valence_top_at": "Γ", "distance_to_the_next_valence_band_eV": 0.1}, "structure": {"cell": {"a": 8.365, "c": 7.212}, "sites": [["Cs", "2d", "1/3", "2/3", 0.2494], ["Li", "1a", 0, 0, 0], ["La", "1b", 0, 0, 0.5], ["I", "6i", 0.1715, 0.8285, 0.7642]], "relaxed_in": "r²SCAN+rVV10", "starting_structure": "a calculated one from the Alexandria database"}, "ground_state": {"method": "r²SCAN+rVV10", "program": "dft", "energy_above_hull_meV_per_atom": 13, "magnetic_order": "none"}, "notes_on_the_results": {"notes": ["With spin–orbit coupling the valence top is at a point near k = (0, 0, 0.33), so the holes' masses may differ from these."]}, "run_times": {"this_property": ["r²SCAN+rVV10 single point with band energies (10 atoms, 36 k-points, bands at 24 k-points): 12 s on 4 vCPUs (Intel Xeon).", "r²SCAN+rVV10 single point with band energies, 4 runs (10 atoms, 36 k-points): from 14 s (bands at 136 k-points) to 34 s (bands at 320 k-points) on 16 vCPUs, summing to 88 s.", "BoltzTraP2, band interpolation and Boltzmann transport (10 atoms, 16 bands, 229 irreducible k-points): 8 s on 4 vCPUs (AMD EPYC).", "Together these used 25 vCPU-minutes."]}}